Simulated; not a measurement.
{"material": "amorphous SiO₂/largely crystalline HfO₂ with an oxide layer of 75% Ca and 25% Li", "family": "dipole layers between amorphous silica and largely crystalline hafnia", "design": {"dopant": "Ca", "codopant": "Li", "share": 25}, "added_cations_1e14_per_cm2": {"Ca": 5.44, "Li": 1.81}, "method": "Learned potentials made this structure. NEP89 quenched the two films, and PET-MAD relaxed them, and then, with every mass set to 25 u, melted the middle of the stack at 5000 K, held it at 3200 K for 4.5 ps, cooled it to 1400 K in 9 ps and then to 100 K, and relaxed it. r²SCAN at 500 eV (PAW, Γ point, dipole correction) then relaxed it for up to 12 steps, towards 0.12 eV/Å. Atoms tagged 0 stayed where the potentials put them, and those tagged 2 moved as one body. The undoped stacks' and crystalline oxides' values were calculated beforehand in the DFT code, with the same PAW files. A threshold shift is the vacuum step of a blank, which is the same stack with a layer of HfO₂, less this stack's.", "check_against_measurements": "This method missed its check: for six elements, differences between mean shifts were 0.32 V off, where 0.25 was allowed and predicting no change gives 0.44. That supports a large change's direction, and not its size. The other quantities are unchecked. No measured shift was compared for Ca. No measured shift was compared for Li.", "limits": "There is no silicon channel, gate metal or fixed charge, and the layer was put at the interface by hand. The potentials have no explicit long-range electrostatics. PET-MAD's energies favour large dipoles more than r²SCAN's do, so it probably exaggerates differences between layers. The slab's free faces can set its gap. The melt's height is fixed by an assumed volume for each oxide, which the added thickness mostly repeats.", "note": "This is one small glass. Its step scatters from glass to glass by 0.6 to 1.2 V, depending on the layer, so only the mean of many is a prediction. A state's shares are as the DFT code divides it among the atoms, and another division would give other shares.", "zero_of_the_shifts": "The blank only adds HfO₂ to HfO₂, which should shift nothing, yet its vacuum step lies 0.26 ± 0.05 V from that of the stack with no layer, for an unknown cause. So the zero of these shifts is unsure by about that much, and those from the blank were mostly more negative than the measured ones.", "threshold_shift_of_all_cells_V": {"mean": -0.834, "standard_error": 0.082, "cells": 124, "mean_from_the_stack_with_no_layer": -0.563}, "r2SCAN": {"vacuum_step_hafnia_less_silica_eV": -0.145, "slab_gap_eV": 4.122, "highest_filled_state_shares": {"O": 0.95, "Si": 0.0, "Hf": 0.05, "Ca": 0.0, "Li": 0.0}, "lowest_empty_state_shares": {"O": 0.66, "Si": 0.21, "Hf": 0.02, "Ca": 0.09, "Li": 0.01}, "threshold_shift_V": -2.241, "largest_force_left_eV_per_angstrom": 0.115, "dopants": {"Ca": {"effective_coordination_number": 4.44, "oxygen_bond_angstrom": 2.323, "share_of_its_oxygens_on_Si": 0.65, "share_of_its_oxygens_on_Hf": 0.43}, "Li": {"effective_coordination_number": 3.23, "oxygen_bond_angstrom": 1.908, "share_of_its_oxygens_on_Si": 0.86, "share_of_its_oxygens_on_Hf": 0.29}}, "Si_O_Si_bridges": 41, "oxygens_on_one_Si": 14, "O_O_bonds": 0}, "structure_from_the_learned_potentials": {"cell_angstrom": [10.5, 10.5, 28.0], "elements": "O Si Si Si O O O Si O O O Si Si O Si O Si Si Si O Si O O Si O O O Si Si O O O O O Si O O Si O O Si O O O O Si O O Si O O O O Si O Si O O O Si Si O O Si O O O O O O O O Hf O O Hf O O O O Hf O O Hf Hf O Hf O O O Hf O Hf O O O O O Hf O Hf O O O Hf O O Hf O O Hf Hf O O Hf O O O O Hf Hf O O O O Hf O Hf O O Hf O O O Hf O O O Hf O Hf O O Hf O Ca Li O O Ca O O Li Ca O Ca O Ca Ca", "tags": "111000111110010001101110010110011100010110000011001010110000011100100001212122111212211222111112212121112212111121222211221111222212112222221121111111111111111", "positions_angstrom": [[5.603, 0.382, 12.794], [4.83, 0.865, 11.438], [6.442, 7.372, 9.063], [1.159, 3.825, 5.803], [6.919, 7.622, 5.819], [6.469, 1.469, 6.041], [10.275, 4.016, 9.682], [9.564, 2.712, 10.456], [8.123, 0.482, 13.36], [5.792, 1.174, 10.144], [2.994, 7.781, 9.907], [8.874, 3.632, 6.129], [10.361, 4.846, 8.304], [4.313, 4.977, 12.838], [3.841, 4.795, 5.607], [1.033, 4.197, 7.39], [7.846, 0.888, 6.718], [7.373, 1.086, 9.823], [3.951, 9.013, 9.778], [4.77, 3.497, 5.208], [7.695, 6.752, 11.906], [7.97, 10.42, 10.756], [2.268, 3.707, 13.997], [8.081, 8.376, 6.703], [1.217, 0.791, 8.04], [6.41, 6.32, 12.895], [1.856, 8.238, 7.221], [2.678, 4.948, 13.054], [0.468, 0.031, 9.244], [8.982, 2.022, 6.422], [10.392, 9.069, 8.673], [3.821, 8.252, 14.377], [5.494, 8.445, 9.816], [8.981, 5.955, 12.271], [2.26, 1.358, 6.937], [3.602, 4.779, 7.206], [3.718, 9.927, 8.431], [2.297, 7.938, 14.043], [2.317, 4.683, 5.015], [7.966, 2.581, 10.188], [1.102, 9.861, 12.144], [7.567, 8.204, 8.262], [1.594, 2.268, 5.789], [10.159, 4.002, 5.177], [4.715, 6.122, 5.286], [6.066, 3.047, 6.091], [7.629, 8.403, 12.3], [4.004, 9.988, 11.096], [0.318, 7.854, 7.696], [0.245, 6.421, 8.47], [1.391, 10.219, 10.542], [8.157, 9.908, 6.162], [1.486, 0.656, 13.012], [4.162, 3.597, 8.149], [10.048, 2.78, 11.971], [5.742, 5.032, 13.678], [7.372, 3.883, 5.567], [3.384, 2.216, 7.75], [7.768, 0.681, 8.303], [3.17, 9.232, 7.054], [5.41, 7.195, 6.295], [3.959, 4.087, 9.632], [7.136, 6.574, 10.317], [8.405, 9.875, 12.222], [5.585, 6.609, 7.81], [2.811, 0.039, 6.161], [10.088, 1.303, 9.777], [9.612, 7.793, 6.576], [8.996, 4.578, 7.451], [4.389, 8.449, 6.363], [5.712, 3.369, 7.663], [2.215, 6.259, 13.937], [4.189, 0.009, 22.556], [4.917, 1.96, 15.391], [5.661, 0.01, 21.172], [2.828, 0.092, 18.808], [2.896, 8.766, 22.929], [8.181, 7.008, 20.977], [1.165, 8.438, 15.066], [7.16, 7.05, 17.208], [0.387, 5.392, 17.457], [8.184, 3.509, 20.978], [9.437, 5.097, 18.848], [4.189, 3.509, 22.559], [6.773, 5.262, 21.463], [4.596, 6.8, 17.688], [6.426, 1.721, 14.13], [5.656, 7.01, 21.169], [0.09, 1.759, 22.98], [0.089, 8.76, 22.982], [5.816, 1.826, 17.309], [4.459, 4.12, 17.734], [8.187, 3.421, 18.88], [1.788, 3.826, 17.16], [1.923, 6.831, 17.146], [2.936, 0.01, 20.971], [5.337, 8.758, 22.985], [10.014, 7.384, 17.905], [9.441, 3.509, 22.56], [9.679, 9.928, 16.74], [1.522, 5.264, 21.458], [1.74, 1.752, 19.369], [9.996, 9.596, 12.221], [1.886, 8.512, 12.557], [1.526, 1.761, 21.456], [0.405, 7.012, 21.167], [7.087, 8.55, 19.333], [6.776, 1.759, 21.465], [10.14, 5.222, 15.759], [6.799, 1.959, 19.205], [5.824, 8.588, 17.851], [8.36, 6.919, 18.871], [5.661, 3.51, 21.172], [6.914, 5.313, 19.246], [1.525, 8.762, 21.455], [0.41, 0.011, 21.166], [0.088, 5.261, 22.982], [5.334, 5.261, 22.985], [6.514, 3.621, 13.43], [2.857, 3.384, 18.771], [9.439, 7.01, 22.559], [8.187, 0.003, 20.979], [4.162, 8.968, 18.919], [7.473, 1.515, 15.798], [4.044, 1.629, 18.308], [9.356, 1.313, 16.396], [2.934, 3.512, 20.975], [9.444, 0.007, 22.558], [8.147, 5.262, 22.933], [8.15, 1.762, 22.934], [0.736, 8.788, 16.96], [2.894, 5.266, 22.928], [1.64, 8.754, 19.154], [10.472, 2.013, 15.013], [6.774, 8.76, 21.462], [2.929, 7.019, 20.973], [0.408, 3.512, 21.167], [2.897, 1.762, 22.928], [4.186, 7.012, 22.557], [5.338, 1.759, 22.985], [2.966, 7.174, 18.859], [1.995, 10.418, 17.015], [8.147, 8.759, 22.935], [6.024, 5.313, 17.284], [4.006, 2.159, 11.773], [1.863, 2.462, 11.656], [10.01, 1.33, 13.347], [7.08, 3.622, 17.167], [2.028, 5.307, 19.323], [2.204, 1.647, 15.116], [5.46, 5.328, 15.242], [1.94, 4.832, 11.653], [4.772, 3.741, 11.225], [3.164, 5.218, 15.929], [9.574, 2.375, 18.017], [10.13, 4.565, 13.662], [5.926, 10.349, 17.113], [5.218, 8.573, 12.783], [2.473, 5.766, 9.7]]}, "structure_after_r2SCAN": {"cell_angstrom": [10.5, 10.5, 28.0], "elements": "O Si Si Si O O O Si O O O Si Si O Si O Si Si Si O Si O O Si O O O Si Si O O O O O Si O O Si O O Si O O O O Si O O Si O O O O Si O Si O O O Si Si O O Si O O O O O O O O Hf O O Hf O O O O Hf O O Hf Hf O Hf O O O Hf O Hf O O O O O Hf O Hf O O O Hf O O Hf O O Hf Hf O O Hf O O O O Hf Hf O O O O Hf O Hf O O Hf O O O Hf O O O Hf O Hf O O Hf O Ca Li O O Ca O O Li Ca O Ca O Ca Ca", "tags": "111000111110010001101110010110011100010110000011001010110000011100100001212122111212211222111112212121112212111121222211221111222212112222221121111111111111111", "positions_angstrom": [[5.617, 0.302, 12.728], [4.82, 0.784, 11.393], [6.44, 7.359, 9.048], [1.159, 3.825, 5.803], [6.919, 7.622, 5.819], [6.469, 1.469, 6.041], [10.242, 3.995, 9.662], [9.542, 2.688, 10.433], [8.156, 0.416, 13.292], [5.769, 1.104, 10.095], [2.98, 7.75, 9.815], [8.874, 3.632, 6.129], [10.361, 4.846, 8.304], [4.273, 4.926, 12.653], [3.841, 4.795, 5.607], [1.033, 4.197, 7.39], [7.846, 0.888, 6.718], [7.359, 1.043, 9.819], [3.945, 8.975, 9.754], [4.77, 3.497, 5.208], [7.676, 6.701, 11.85], [7.955, 10.35, 10.709], [2.271, 3.622, 13.88], [8.081, 8.376, 6.703], [1.217, 0.791, 8.04], [6.377, 6.277, 12.818], [1.856, 8.238, 7.221], [2.646, 4.856, 12.922], [0.461, 0.03, 9.231], [8.982, 2.022, 6.422], [10.392, 9.069, 8.673], [3.725, 8.174, 14.316], [5.49, 8.422, 9.805], [8.964, 5.897, 12.176], [2.26, 1.358, 6.937], [3.602, 4.779, 7.206], [3.718, 9.927, 8.431], [2.219, 7.84, 13.919], [2.317, 4.683, 5.015], [7.938, 2.536, 10.211], [1.088, 9.774, 12.082], [7.567, 8.204, 8.262], [1.594, 2.268, 5.789], [10.159, 4.002, 5.177], [4.715, 6.122, 5.286], [6.066, 3.047, 6.091], [7.613, 8.341, 12.26], [3.978, 9.915, 11.091], [0.318, 7.854, 7.696], [0.245, 6.421, 8.47], [1.405, 10.23, 10.511], [8.157, 9.908, 6.162], [1.444, 0.542, 12.996], [4.162, 3.597, 8.149], [10.042, 2.723, 11.94], [5.677, 4.971, 13.533], [7.372, 3.883, 5.567], [3.384, 2.216, 7.75], [7.768, 0.681, 8.303], [3.17, 9.232, 7.054], [5.41, 7.195, 6.295], [3.979, 4.079, 9.629], [7.124, 6.527, 10.268], [8.409, 9.797, 12.164], [5.585, 6.609, 7.81], [2.811, 0.039, 6.161], [10.066, 1.288, 9.747], [9.612, 7.793, 6.576], [8.996, 4.578, 7.451], [4.389, 8.449, 6.363], [5.712, 3.369, 7.663], [2.154, 6.167, 13.785], [4.007, -0.059, 22.328], [4.858, 1.929, 15.181], [5.479, -0.058, 20.943], [2.663, 0.017, 18.585], [2.714, 8.698, 22.7], [7.999, 6.94, 20.748], [1.022, 8.329, 14.861], [6.999, 6.971, 16.988], [0.233, 5.315, 17.284], [8.002, 3.441, 20.75], [9.251, 5.034, 18.632], [4.007, 3.441, 22.33], [6.591, 5.194, 21.234], [4.42, 6.707, 17.482], [6.408, 1.691, 14.012], [5.474, 6.942, 20.94], [-0.092, 1.691, 22.751], [-0.093, 8.692, 22.753], [5.682, 1.731, 17.129], [4.31, 4.035, 17.553], [8.038, 3.351, 18.668], [1.646, 3.744, 16.949], [1.768, 6.752, 16.937], [2.754, -0.058, 20.742], [5.155, 8.69, 22.756], [9.858, 7.308, 17.713], [9.259, 3.441, 22.331], [9.524, 9.825, 16.548], [1.34, 5.196, 21.229], [1.582, 1.674, 19.14], [9.991, 9.471, 12.101], [1.891, 8.412, 12.41], [1.344, 1.693, 21.227], [0.223, 6.944, 20.938], [6.895, 8.486, 19.099], [6.594, 1.691, 21.236], [9.957, 5.142, 15.605], [6.633, 1.878, 18.986], [5.643, 8.501, 17.613], [8.186, 6.86, 18.654], [5.479, 3.442, 20.944], [6.743, 5.244, 19.037], [1.343, 8.694, 21.226], [0.228, -0.057, 20.937], [-0.095, 5.193, 22.753], [5.152, 5.193, 22.756], [6.478, 3.581, 13.268], [2.698, 3.302, 18.565], [9.257, 6.942, 22.33], [8.005, -0.065, 20.75], [3.992, 8.894, 18.689], [7.393, 1.431, 15.693], [3.856, 1.545, 18.023], [9.284, 1.225, 16.248], [2.752, 3.444, 20.746], [9.262, -0.061, 22.33], [7.965, 5.194, 22.704], [7.968, 1.694, 22.705], [0.581, 8.697, 16.76], [2.712, 5.198, 22.7], [1.468, 8.686, 18.914], [10.411, 1.977, 14.904], [6.592, 8.692, 21.234], [2.747, 6.951, 20.744], [0.226, 3.444, 20.938], [2.715, 1.694, 22.699], [4.004, 6.943, 22.329], [5.155, 1.691, 22.756], [2.802, 7.109, 18.646], [1.826, 10.341, 16.793], [7.965, 8.691, 22.706], [5.872, 5.228, 17.11], [3.986, 2.076, 11.71], [1.834, 2.338, 11.661], [9.995, 1.254, 13.275], [6.936, 3.55, 16.962], [1.845, 5.234, 19.1], [2.145, 1.592, 15.09], [5.327, 5.244, 15.076], [1.877, 4.709, 11.545], [4.801, 3.639, 11.176], [3.045, 5.144, 15.791], [9.443, 2.294, 17.867], [10.094, 4.502, 13.546], [5.725, 10.253, 16.844], [5.219, 8.514, 12.813], [2.478, 5.724, 9.679]]}, "run_times": ["melt and quench of 2 cells with the learned potential PET-MAD, 64 runs (159 atoms): 1,928 to 5,851 s each on 4 vCPUs (AMD EPYC, Intel Xeon).", "r²SCAN relaxation, 124 runs (159 atoms): 124 to 1,254 s each on 16 vCPUs (AMD EPYC, Intel Xeon).", "HSE06 single point, 4 runs (159 atoms): 362 to 1,818 s each on 16 vCPUs (AMD EPYC, Intel Xeon)."]}